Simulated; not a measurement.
{"formula": "NH4NiPO4·H2O", "space_group": "Pmn2_1", "property": "phonon spectrum", "method": {"name": "harmonic phonons by finite displacements in r²SCAN+U+rVV10", "program": "Our DFT code for the forces and phonopy 4.13 for the interpolation, with our own scripts for the force constants and sums", "known_error": "In our tests of r²SCAN, 11 of 136 crystals with a measured structure had an imaginary mode, and in 7 crystals whose lowest mode was at 20i to 73i cm⁻¹, VASP's lay within 9 cm⁻¹ of it."}, "notes": ["The force constants are from frozen waves at 8 distinct wavevectors, on a superlattice that is at least 9 Å across.", "Its magnetic state has less symmetry than its space group, as has any distortion that comes with it, which can split modes, and where it makes two kinds of one named point, the softer is listed.", "The LO–TO splitting is from Born charges and ε∞ found by perturbation theory in our DFT code with PBEsol+U, on the crystal as relaxed in PBEsol+U, with a U of 6.2 eV on Ni, so the longitudinal modes and the highest frequency are less sure than the rest.", "The optical frequencies at Γ are without the shift of the longitudinal modes.", "The zone's boundary is listed only where a wave doubles the cell.", "The dispersion's lines are in the reciprocal axes of the conventional cell, and run from Γ up to the wave that doubles the primitive cell. A point with * is interpolated, which is least sure for the lowest branches, and can make a real mode imaginary. At ζ = 0 the longitudinal modes have their shift for that direction. On a superlattice under 10 Å across, a low mode with * can be off by half or more, as one was in our test of HfVGe. The moments make some equivalent directions unlike. Each line is only one of those, and its indices don't say which.", "A negative frequency is an imaginary one.", "Wavevectors q are in the reciprocal axes of the conventional cell.", "The remaining notes are on the crystal's structure and ground state.", "In our tests on oxides of divalent Mn or Ni, the gap in r²SCAN with a U was mostly too narrow, by up to 1.8 eV.", "r²SCAN+U+rVV10 can choose the wrong magnetic order, or give one to a crystal that really has none."], "caution": "Some of these results are doubtful; see the notes after them.", "structure": {"cell": {"a": 5.536, "b": 8.746, "c": 4.696}, "sites": [["N", "2a", 0, 0.0282, 0], ["H", "2a", 0, 0.9563, 0.1771], ["H", "2a", 0, 0.9626, 0.8138], ["H", "4b", 0.1402, 0.3115, 0.5565], ["H", "4b", 0.1532, 0.0946, 0.0053], ["Ni", "2a", 0, 0.4803, 0.1411], ["P", "2a", 0, 0.6911, 0.5668], ["O", "2a", 0, 0.2971, 0.4328], ["O", "2a", 0, 0.6671, 0.8869], ["O", "2a", 0, 0.8637, 0.5033], ["O", "4b", 0.2218, 0.6139, 0.4192]], "relaxed_in": "r²SCAN+U+rVV10 (U = 2.4 eV on Ni)", "starting_structure": "a calculated one from the Materials Project"}, "values": {"has_imaginary_modes": true, "most_imaginary_frequency_cm-1": -128, "most_imaginary_at": "q = (0, 1/2, 1/2)", "highest_frequency_cm-1": 3588, "optical_frequencies_at_gamma_cm-1": [71, 101, 124, 126, 131, 140, 145, 154, 164, 165, 166, 185, 198, 207, 217, 225, 226, 242, 259, 268, 271, 285, 286, 290, 312, 320, 335, 339, 340, 352, 421, 439, 444, 458, 460, 494, 500, 515, 551, 551, 551, 559, 580, 620, 642, 854, 855, 862, 863, 932, 933, 940, 960, 1005, 1059, 1085, 1103, 1422, 1462, 1466, 1482, 1524, 1565, 1566, 1567, 1711, 1725, 1740, 1811, 2924, 2929, 3022, 3051, 3291, 3310, 3310, 3320, 3527, 3532, 3558, 3559], "highest_longitudinal_frequency_at_gamma_cm-1": 3588, "frequencies_at_zone_boundary_cm-1": {"q = (0, 1/2, 1/2)": [-128, -128, 101, 101, 104, 104, 131, 131, 160, 160, 184, 184, 186, 186, 210, 210, 224, 224, 237, 237, 252, 252, 269, 269, 272, 272, 300, 300, 326, 326, 333, 333, 377, 377, 448, 448, 488, 488, 513, 513, 543, 543, 554, 554, 559, 559, 635, 635, 857, 857, 863, 863, 935, 935, 953, 953, 1020, 1020, 1128, 1128, 1439, 1439, 1484, 1484, 1541, 1541, 1578, 1578, 1713, 1713, 1776, 1776, 2963, 2963, 3049, 3049, 3301, 3301, 3310, 3310, 3534, 3534, 3560, 3560], "q = (0, 0, 1/2)": [-128, -128, 103, 103, 122, 122, 130, 130, 151, 151, 183, 183, 184, 184, 202, 202, 223, 223, 228, 228, 258, 258, 269, 269, 277, 277, 298, 298, 333, 333, 333, 333, 377, 377, 448, 448, 487, 487, 510, 510, 543, 543, 555, 555, 559, 559, 636, 636, 855, 855, 863, 863, 935, 935, 953, 953, 1020, 1020, 1129, 1129, 1439, 1439, 1484, 1484, 1541, 1541, 1578, 1578, 1714, 1714, 1776, 1776, 2963, 2963, 3050, 3050, 3301, 3301, 3310, 3310, 3534, 3534, 3560, 3560], "q = (0, 1/2, 0)": [33, 41, 68, 74, 100, 112, 125, 128, 134, 151, 160, 165, 169, 173, 184, 191, 204, 211, 213, 225, 231, 267, 270, 285, 286, 291, 307, 313, 322, 336, 339, 353, 358, 422, 441, 442, 453, 471, 495, 505, 506, 549, 552, 553, 568, 580, 627, 641, 857, 862, 863, 868, 932, 936, 940, 960, 1059, 1069, 1102, 1106, 1422, 1462, 1466, 1490, 1524, 1562, 1566, 1572, 1710, 1725, 1740, 1811, 2924, 2931, 3023, 3078, 3291, 3310, 3310, 3344, 3528, 3532, 3558, 3559], "q = (1/2, 0, 0)": [56, 57, 99, 100, 127, 128, 150, 151, 159, 161, 174, 175, 179, 180, 215, 216, 230, 231, 251, 251, 257, 258, 273, 273, 277, 278, 310, 310, 321, 321, 340, 340, 380, 380, 445, 447, 456, 457, 504, 504, 541, 541, 550, 550, 562, 562, 636, 636, 854, 854, 866, 866, 931, 932, 994, 995, 1033, 1033, 1095, 1095, 1443, 1444, 1466, 1466, 1549, 1549, 1552, 1552, 1722, 1722, 1769, 1769, 2926, 2926, 3033, 3033, 3280, 3281, 3356, 3357, 3527, 3527, 3578, 3578], "q = (1/2, 1/2, 0)": [59, 61, 75, 76, 135, 135, 152, 153, 161, 161, 166, 166, 199, 199, 210, 211, 227, 227, 249, 250, 257, 257, 273, 273, 280, 281, 302, 302, 325, 326, 337, 338, 380, 380, 446, 447, 459, 460, 503, 503, 541, 541, 551, 551, 559, 559, 636, 636, 858, 858, 866, 866, 932, 932, 986, 987, 1038, 1038, 1096, 1096, 1444, 1444, 1466, 1466, 1549, 1550, 1552, 1552, 1721, 1721, 1769, 1769, 2927, 2927, 3035, 3035, 3280, 3280, 3355, 3356, 3526, 3527, 3576, 3577], "q = (1/2, 0, 1/2)": [94, 94, 109, 109, 142, 142, 154, 154, 169, 169, 181, 181, 192, 192, 206, 206, 208, 208, 234, 234, 267, 267, 274, 274, 288, 288, 309, 309, 333, 333, 364, 364, 376, 376, 455, 455, 492, 492, 514, 514, 533, 533, 550, 550, 560, 560, 631, 631, 853, 853, 865, 865, 929, 929, 972, 972, 1017, 1017, 1121, 1121, 1432, 1432, 1467, 1467, 1546, 1546, 1561, 1561, 1708, 1708, 1777, 1777, 2962, 2962, 3034, 3034, 3277, 3277, 3351, 3351, 3530, 3530, 3564, 3564], "q = (1/2, 1/2, 1/2)": [104, 104, 124, 124, 135, 135, 158, 158, 167, 167, 175, 175, 184, 184, 207, 207, 213, 213, 232, 232, 264, 264, 271, 271, 297, 297, 300, 300, 337, 337, 361, 361, 376, 376, 462, 462, 484, 484, 515, 515, 534, 534, 550, 550, 562, 562, 632, 632, 854, 854, 865, 865, 929, 929, 972, 972, 1017, 1017, 1121, 1121, 1433, 1433, 1467, 1467, 1546, 1546, 1561, 1561, 1707, 1707, 1777, 1777, 2962, 2962, 3034, 3034, 3277, 3277, 3351, 3351, 3530, 3530, 3564, 3564]}, "dispersion_cm-1": {"(ζ, 0, 0)": {"ζ = 0": [0, 0, 0, 96, 124, 126, 131, 140, 145, 154, 159, 164, 165, 166, 185, 198, 207, 217, 225, 242, 244, 259, 268, 271, 285, 290, 301, 312, 320, 335, 339, 352, 361, 422, 439, 444, 458, 460, 494, 500, 515, 551, 551, 559, 567, 580, 620, 642, 854, 855, 862, 863, 932, 933, 960, 1005, 1013, 1059, 1085, 1103, 1422, 1462, 1466, 1482, 1532, 1565, 1566, 1567, 1711, 1725, 1740, 1811, 2924, 2929, 3022, 3051, 3291, 3310, 3320, 3338, 3527, 3532, 3559, 3588], "ζ = 1/4*": [-33, 46, 101, 108, 115, 123, 138, 143, 145, 162, 164, 168, 181, 184, 200, 210, 212, 214, 235, 249, 254, 262, 268, 270, 284, 291, 295, 306, 318, 333, 341, 355, 357, 411, 441, 448, 457, 457, 497, 511, 514, 550, 552, 558, 565, 569, 626, 641, 854, 855, 864, 865, 931, 932, 974, 1008, 1011, 1056, 1089, 1098, 1426, 1460, 1466, 1472, 1538, 1558, 1559, 1562, 1714, 1734, 1738, 1799, 2925, 2928, 3025, 3045, 3285, 3289, 3344, 3348, 3526, 3529, 3567, 3586], "ζ = 1/2": [56, 57, 99, 100, 127, 128, 150, 151, 159, 161, 174, 175, 179, 180, 215, 216, 230, 231, 251, 251, 257, 258, 273, 273, 277, 278, 310, 310, 321, 321, 340, 340, 380, 380, 445, 447, 456, 457, 504, 504, 541, 541, 550, 550, 562, 562, 636, 636, 854, 854, 866, 866, 931, 932, 994, 995, 1033, 1033, 1095, 1095, 1443, 1444, 1466, 1466, 1549, 1549, 1552, 1552, 1722, 1722, 1769, 1769, 2926, 2926, 3033, 3033, 3280, 3281, 3356, 3357, 3527, 3527, 3578, 3578]}, "(0, ζ, 0)": {"ζ = 0": [0, 0, 0, 71, 101, 124, 126, 131, 140, 145, 154, 164, 165, 166, 185, 202, 207, 217, 226, 229, 258, 259, 268, 271, 285, 287, 290, 320, 320, 335, 339, 352, 362, 421, 439, 444, 460, 460, 494, 500, 516, 551, 551, 551, 568, 580, 620, 646, 854, 862, 863, 868, 932, 936, 940, 960, 1059, 1069, 1103, 1104, 1422, 1462, 1466, 1489, 1524, 1565, 1566, 1568, 1711, 1725, 1740, 1811, 2924, 2931, 3022, 3080, 3291, 3310, 3310, 3347, 3527, 3533, 3558, 3559], "ζ = 1/4*": [22, 28, 49, 70, 99, 118, 124, 132, 136, 146, 159, 162, 168, 171, 185, 195, 209, 215, 220, 225, 235, 268, 270, 283, 286, 287, 296, 319, 320, 336, 339, 353, 360, 421, 440, 443, 454, 467, 495, 502, 512, 550, 551, 552, 568, 580, 623, 644, 856, 862, 863, 868, 932, 936, 940, 960, 1059, 1069, 1103, 1105, 1422, 1462, 1466, 1490, 1524, 1563, 1566, 1570, 1711, 1725, 1740, 1811, 2924, 2931, 3023, 3079, 3291, 3310, 3310, 3345, 3527, 3532, 3558, 3559], "ζ = 1/2": [33, 41, 68, 74, 100, 112, 125, 128, 134, 151, 160, 165, 169, 173, 184, 191, 204, 211, 213, 225, 231, 267, 270, 285, 286, 291, 307, 313, 322, 336, 339, 353, 358, 422, 441, 442, 453, 471, 495, 505, 506, 549, 552, 553, 568, 580, 627, 641, 857, 862, 863, 868, 932, 936, 940, 960, 1059, 1069, 1102, 1106, 1422, 1462, 1466, 1490, 1524, 1562, 1566, 1572, 1710, 1725, 1740, 1811, 2924, 2931, 3023, 3078, 3291, 3310, 3310, 3344, 3528, 3532, 3558, 3559]}, "(0, 0, ζ)": {"ζ = 0": [0, 0, 0, 71, 101, 124, 130, 131, 140, 145, 154, 164, 165, 166, 185, 198, 211, 217, 225, 226, 242, 259, 268, 285, 285, 286, 312, 314, 335, 339, 339, 347, 352, 421, 439, 444, 458, 461, 494, 501, 515, 551, 551, 555, 559, 580, 642, 651, 854, 855, 862, 863, 933, 935, 940, 960, 1005, 1085, 1085, 1139, 1422, 1462, 1473, 1482, 1524, 1566, 1567, 1584, 1711, 1725, 1740, 1811, 2929, 2971, 3039, 3051, 3291, 3310, 3310, 3320, 3532, 3543, 3558, 3559], "ζ = 1/4*": [-92, -62, 64, 81, 102, 110, 120, 139, 148, 158, 164, 179, 180, 189, 195, 202, 209, 209, 225, 234, 244, 249, 269, 273, 280, 290, 304, 307, 333, 336, 337, 345, 358, 404, 444, 444, 469, 473, 508, 514, 515, 552, 552, 554, 556, 571, 641, 644, 855, 855, 863, 863, 934, 935, 944, 959, 1006, 1057, 1104, 1140, 1426, 1457, 1478, 1481, 1529, 1557, 1571, 1583, 1710, 1730, 1743, 1802, 2941, 2975, 3045, 3049, 3293, 3310, 3310, 3313, 3532, 3539, 3559, 3560], "ζ = 1/2": [-128, -128, 103, 103, 122, 122, 130, 130, 151, 151, 183, 183, 184, 184, 202, 202, 223, 223, 228, 228, 258, 258, 269, 269, 277, 277, 298, 298, 333, 333, 333, 333, 377, 377, 448, 448, 487, 487, 510, 510, 543, 543, 555, 555, 559, 559, 636, 636, 855, 855, 863, 863, 935, 935, 953, 953, 1020, 1020, 1129, 1129, 1439, 1439, 1484, 1484, 1541, 1541, 1578, 1578, 1714, 1714, 1776, 1776, 2963, 2963, 3050, 3050, 3301, 3301, 3310, 3310, 3534, 3534, 3560, 3560]}}, "density_of_states": {"bin_width_cm-1": 200, "percent_of_modes": [16, 23, 15, 2, 10, 5, 0, 10, 5, 0, 0, 0, 0, 0, 2, 2, 5, 5], "percent_imaginary": 0.7}, "mean_frequency_cm-1": null, "zero_point_energy_meV_per_atom": null, "vibrational_entropy_J_per_K_mol_atoms": null, "isochoric_heat_capacity_J_per_K_mol_atoms": null}, "ground_state": {"method": "r²SCAN+U+rVV10", "program": "our DFT code", "energy_above_hull_meV_per_atom": 0, "magnetic_order": "antiferromagnetic"}, "notes_on_the_results": {"notes": ["There are imaginary modes at 2 of the 8 wavevectors that were calculated. The lowest calculated mode is 128i cm⁻¹ at q = (0, 1/2, 1/2). It has 51% of its kinetic energy on H and 40% on O. H moves furthest. So the crystal would distort at 0 K, unless zero-point motion prevents it. Heat can make such a structure stable, which harmonic phonons can't show.", "The sums over the modes don't count as values, since they need every mode to be real. With every imaginary mode, which is 0.7% of all, taken as a real one of the same size, the sums over the zone give a mean frequency of 1011 cm⁻¹, a zero-point energy of 188.0 meV per atom, and at 298 K an entropy of 12.5 and a heat capacity of 12.4 J/(K·mol of atoms). The lowest gap in the spectrum runs from 422 to 439 cm⁻¹.", "The forces are those of its calculated antiferromagnetic order at 0 K."]}, "run_times": {"this_property": ["Our DFT code, r²SCAN+U+rVV10 single point, 381 runs (spin-polarised): from 12 s to 73 s (both of those: 56 atoms, 32 k-points) on 16 vCPUs, summing to 3.5 h.", "Our DFT code, PBEsol+U single point (56 atoms, 24 k-points, spin-polarised): 12 s on 16 vCPUs (AMD EPYC).", "Our DFT code, PBEsol+U relaxation, 2 runs (56 atoms, spin-polarised): 48 s (24 k-points, 9 steps) and 51 s (96 k-points, 2 steps) on 16 vCPUs (AMD EPYC).", "Our DFT code, PBEsol+U single point with band energies, 2 runs (56 atoms, 96 k-points, spin-polarised): 60 s (bands at 32 k-points) and 72 s (bands at 73 k-points) on 16 vCPUs (AMD EPYC).", "Our DFT code, PBEsol+U DFPT permittivity and Born charges with their ground state (56 atoms, 24 k-points, further k-points of its own for the field's response, spin-polarised): 64 s on 16 vCPUs (AMD EPYC).", "phonopy, phonon spectrum and thermal properties from given force constants (28 atoms): 12 s on 4 vCPUs (AMD EPYC).", "phonopy, phonon density of states from given force constants (28 atoms): 4 s on 4 vCPUs (AMD EPYC).", "phonopy, phonon dispersion from given force constants (28 atoms): 2 s on 4 vCPUs (AMD EPYC).", "Together these used 57 vCPU-hours."]}}